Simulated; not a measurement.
{"formula": "RbSi", "space_group": "I4_1/acd", "property": "band gap under pressure", "method": {"name": "r²SCAN, from cells of slightly less and more volume with the shape and atoms relaxed, at 0 K", "program": "dft", "known_error": "In our tests of r²SCAN on nine mostly stiff crystals without moments, the gap's dE/d ln V was on average 1.0 eV from the measured one and its dE/dP 7 meV per GPa, though a soft crystal's error per GPa can be many times that."}, "notes": ["The remaining notes are on the crystal's structure and ground state.", "A real form can lie above another if it is made at high pressure or temperature. DFT can also misrank two forms, as r²SCAN puts rutile above anatase, and hcp Co above bcc.", "The gap in r²SCAN is typically 20 to 30% too narrow, by our tests."], "caution": "The crystal's structure or ground state is in some doubt; see the notes after the results.", "structure": {"origin_choice": 2, "cell": {"a": 10.97, "c": 17.865}, "sites": [["Rb", "16e", 0.1436, 0, 0.25], ["Rb", "16f", 0.1208, 0.3708, 0.125], ["Si", "32g", 0.0592, 0.1566, 0.4225]], "relaxed_in": "r²SCAN", "starting_structure": "a calculated one from the Materials Project"}, "values": {"gap_slope_with_pressure_meV_per_GPa": 105, "gap_slope_with_log_volume_eV": -1.8, "least_direct_gap_slope_with_log_volume_eV": -2.08, "hydrostatic_bulk_modulus_GPa": 17.1}, "ground_state": {"method": "r²SCAN", "program": "dft", "energy_above_hull_meV_per_atom": 13, "band_gap_eV": 1.5, "magnetic_order": "none"}, "notes_on_the_results": {"notes": ["With 2% less and more volume (steps of 0.02 in ln V), and the shape and atoms relaxed, the pressure changes by +0.36 and −0.32 GPa, which is a bulk modulus of 17.1 GPa. Each 1% of volume changes a by 0.35% and c by 0.31%.", "The r²SCAN gap changes by +36 meV when squeezed and by −36 meV when stretched, so dE/d ln V is −1.80 eV and dE/dP is 105.3 meV per GPa.", "The least direct gap changes by +42 meV when squeezed and by −42 meV when stretched, so its dE/d ln V is −2.08 eV and its dE/dP is 122.1 meV per GPa.", "The remaining notes are on the crystal's structure and ground state.", "The crystal lies 13 meV per atom above another structure of this formula, a measured one (COD 8102922) in space group P-43n."]}, "run_times": {"this_property": ["r²SCAN relaxation in a fixed cell, 5 runs (32 atoms, 75 k-points): from 15 s (1 step) to 26 s (3 steps) on 16 vCPUs (AMD EPYC), summing to 1.7 min.", "r²SCAN single point with band energies, 3 runs (32 atoms, bands at 12 k-points): from 11 s (16 k-points) to 13 s (2×2×2 k-mesh) on 16 vCPUs (AMD EPYC), summing to 35 s.", "Together these used 37 vCPU-minutes."]}}